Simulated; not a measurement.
{"formula": "Rh6GeB3", "space_group": "P2_1/m", "property": "relaxed structure and formation energy", "method": {"name": "r²SCAN", "program": "dft", "known_error": "On alloys and other crystals with few anions or none in our tests, it missed measured formation enthalpies by 0.05 eV per atom and volumes by 1.5% on average. Its competing phases and elements may have used any of our builds. Put on one zero, their energies agreed within 0.13 meV per atom in nine of ten, but about one magnetic run in fifty ended in another state."}, "notes": ["A learned potential took the relaxation's first steps, and DFT finished it. No distortion of lower symmetry was looked for, except any that an order of spins or orbitals brings, so the crystal may be unstable against one.", "The hull is built from a list of measured and predicted phases of these elements, in the same method. Most of those were relaxed by a learned potential and then loosely by DFT, which in a few left the potential's cell as it was.", "In our tests the cohesive energies of 22 transition metals missed by 0.4 eV per atom on average, and a compound carries its elements' errors in proportion.", "The states at the Fermi level are averaged over about 0.1 eV.", "A label such as Rh1 counts that element's sites, in the structure's order.", "Our list of phases has no other structure of this formula, so none was compared."], "structure": {"cell": {"a": 8.699, "b": 3.305, "c": 8.963, "beta": 108.97}, "sites": [["Rh", "2e", 0.0492, 0.25, 0.3928], ["Rh", "2e", 0.1, 0.25, 0.9438], ["Rh", "2e", 0.2644, 0.25, 0.6936], ["Rh", "2e", 0.4453, 0.25, 0.1357], ["Rh", "2e", 0.5893, 0.25, 0.4528], ["Rh", "2e", 0.7784, 0.25, 0.7536], ["Ge", "2e", 0.7041, 0.25, 0.0813], ["B", "2e", 0.0701, 0.25, 0.1667], ["B", "2e", 0.5175, 0.25, 0.6845], ["B", "2e", 0.8364, 0.25, 0.471]], "relaxed_in": "r²SCAN", "before_relaxation": {"source": "a calculated one from the Alexandria database", "space_group": "P2_1/m", "cell": {"a": 8.808, "b": 3.306, "c": 9.083, "beta": 109.37}, "sites": [["Rh", "2e", 0.0471, 0.25, 0.3897], ["Rh", "2e", 0.1004, 0.25, 0.9442], ["Rh", "2e", 0.2624, 0.25, 0.6919], ["Rh", "2e", 0.4458, 0.25, 0.1365], ["Rh", "2e", 0.5908, 0.25, 0.4539], ["Rh", "2e", 0.7777, 0.25, 0.7552], ["Ge", "2e", 0.7039, 0.25, 0.0827], ["B", "2e", 0.0691, 0.25, 0.1658], ["B", "2e", 0.5172, 0.25, 0.6841], ["B", "2e", 0.8376, 0.25, 0.4724]]}}, "values": {"formation_energy_eV_per_atom": -0.374, "energy_above_hull_meV_per_atom": 47, "cohesive_energy_eV_per_atom": 5.88, "band_gap_eV": 0.0, "states_at_fermi_level_per_eV_per_atom": 0.61, "unenhanced_sommerfeld_coefficient_mJ_per_K2_per_mol_of_atoms": 1.45, "density_g_per_cm3": 9.85, "volume_Å3_per_atom": 12.18, "magnetic_order": "none", "dimensions_of_bonding": 3, "is_polar": false, "nearest_neighbours_Å": {"Rh–B": 2.09, "Rh–Ge": 2.44}, "neighbours": {"Rh1": "4 B (1 at 2.09, 2 at 2.10 and 1 at 2.18 Å) and 7 Rh at 2.74 to 3.07 Å", "Rh2": "3 B (1 at 2.10 and 2 at 2.22 Å), 2 Ge at 2.44 Å and 7 Rh at 2.76 to 3.06 Å", "Rh3": "3 B (2 at 2.20 and 1 at 2.23 Å), 2 Ge at 2.55 Å and 8 Rh at 2.68 to 3.07 Å", "Rh4": "2 B at 2.26 Å, 3 Ge (1 at 2.45 and 2 at 2.56 Å) and 6 Rh at 2.71 to 2.99 Å", "Rh5": "4 B (2 at 2.09, 1 at 2.10 and 1 at 2.36 Å) and 6 Rh at 2.59 to 2.71 Å [RhB₄ tetrahedron, uneven bonds, angles 105 to 119°]", "Rh6": "3 B (2 at 2.09 and 1 at 2.15 Å) and 8 Rh at 2.66 to 3.06 Å [1 more B at 2.74 Å]", "Ge": "7 Rh at 2.44 to 2.56 Å", "B1 and B3": "6 Rh at 2.09 to 2.22 Å [BRh₆ octahedron, angles 77 to 109°]", "B2": "7 Rh at 2.09 to 2.36 Å"}, "shortest_distances_of_other_pairs_Å": {"Ge–Ge": 3.3}, "lowest_mixture_of_other_formulas": [{"formula": "Rh4B3", "space_group": "R-3m", "share_of_atoms": 0.7, "formation_energy_eV_per_atom": -0.401, "structure_is_from": "OQMD"}, {"formula": "Rh2Ge", "space_group": "Pnma", "share_of_atoms": 0.3, "formation_energy_eV_per_atom": -0.468, "structure_is_from": "the Materials Project"}], "energy_above_that_mixture_meV_per_atom": 47}, "notes_on_the_results": {"notes": ["The formation energy is relative to fcc Rh, diamond Ge and α-rhombohedral B.", "No lower state came from starting with parallel or opposed spins. The first, coarse run had moments, which died in the relaxation."]}, "run_times": {"relaxation_and_ground_state": ["The learned potential PET-MAD, first guess at the structure, which DFT may not use (20 atoms): 20 s on 4 vCPUs (AMD EPYC).", "r²SCAN single point (20 atoms, 48 k-points, spin-polarised): 40 s on 4 vCPUs (Intel Xeon).", "r²SCAN single point, 12 runs (20 atoms): from 8 s (140 k-points, light settings) to 43 s (140 k-points, spin-polarised, light settings) on 16 vCPUs, summing to 5.4 min.", "r²SCAN relaxation, 2 runs (20 atoms, 168 k-points, spin-polarised, 7 steps): 72 to 77 s each on 16 vCPUs.", "r²SCAN single point with band energies (20 atoms, 180 k-points, bands at 272 k-points): 39 s on 16 vCPUs (AMD EPYC).", "Together these used 2.3 vCPU-hours."]}}